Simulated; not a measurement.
{"formula": "ScHfCo2", "space_group": "Fm-3m", "property": "magnetocrystalline anisotropy and orbital moments", "method": {"name": "r²SCAN with spin–orbit coupling, by second variation with a local stand-in for r²SCAN's exchange–correlation kernel in the spins' response", "program": "dft", "known_error": "We haven't tested its orbital moments against measurements."}, "notes": ["Orbital moments are means over a site's atoms, within atomic spheres, in second variation, and positive where parallel to the atom's spin.", "The finest k-mesh has 729 points, with 47 empty bands and a smearing of 0.1 eV.", "The remaining notes are on the crystal's structure and ground state.", "r²SCAN puts the magnetic metals Cr, Fe and Co too low in energy beside many of their compounds, so one that has been made can seem unstable, most of all where that element is among its competing phases.", "r²SCAN can give a metal moments that are too large, or that the real one lacks, and can choose the wrong order."], "structure": {"cell": {"a": 6.296}, "sites": [["Sc", "4a", 0, 0, 0], ["Hf", "4b", 0.5, 0.5, 0.5], ["Co", "8c", 0.25, 0.25, 0.25]], "relaxed_in": "r²SCAN", "starting_structure": "a calculated one from the Materials Project"}, "values": {"anisotropy_constant_MJ_per_m3": null, "spin_magnetisation_T": 0.21, "orbital_moments_μB": {"spins along a": {"Sc": -0.016, "Hf": -0.006, "Co": 0.047}}}, "ground_state": {"method": "r²SCAN", "program": "dft", "energy_above_hull_meV_per_atom": 7, "magnetic_order": "ferromagnetic"}, "notes_on_the_results": {"notes": ["Spin–orbit coupling is added to the collinear state by second variation. In r²SCAN the spin moments within atomic spheres are Sc −0.27, Hf −0.28, Co 1.23 μB.", "The crystal and its order are cubic, so to second order in the coupling no direction is favoured. The fourth-order constant that is left isn't calculated. In a metal it is usually some hundredths of a MJ/m³, but can be much more where an atom has a large orbital moment.", "The remaining notes are on the crystal's structure and ground state.", "The crystal lies 7 meV per atom above another structure of this formula, one from Alexandria in space group P4/mmm."]}, "run_times": {"this_property": ["r²SCAN single point with force-theorem magnetic anisotropy (4 atoms, 9×9×9 k-mesh, spin-polarised): 22 s on 4 vCPUs (AMD EPYC)."]}}